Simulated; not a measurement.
{"formula": "C4H2CuN2O2", "space_group": "C2/c", "property": "orbital make-up of the electronic states", "method": {"name": "r²SCAN+rVV10, with Löwdin's projections of the states", "program": "our DFT code", "known_error": "In our tests on 61 crystals, our DFT code and VASP agreed within 0.05 eV on a centre and 1 point on a share nine times in ten, but another choice of orbitals often changes a share by 10 to 60% of itself, and typically moves a centre by 0.1 eV, or by 0.3 for an early metal's d and 0.7 for a metal's p."}, "notes": ["Our DFT code projects the states on free atoms' orbitals, made orthogonal by Löwdin's method, and our own script averages over energy, so counts and shares are approximate.", "A shell's centre is the mean energy of the middle 80% of its filled states, over all its element's atoms, and its marks are the means around their 10% and 90% points. Its count includes its share of the bonds, so a formally empty shell has one too.", "What a shell has below the lowest energy that is counted, as in the 2s bands of N, O and F, is left out, so its count can be short.", "Energies are from the valence-band top, and states are counted down to −12 eV. A shell may have gaps between its marks, so its centre is a mean and needn't be a level. Weight in a distant band can pull a mark far out, and the centre too.", "The shares of the highest filled and the lowest empty state are means over any states that are degenerate with them. Those within 0.3 eV can differ, since a flatter band nearby can outweigh that state.", "The rest of the states lies in shells that aren't named, such as most elements' outer s, or in no orbital, as between the atoms. Most metals' empty p shells aren't projected on, so their neighbours' counts and shares take in part of that weight.", "The remaining notes are on the crystal's structure and ground state.", "r²SCAN binds monovalent Cu in oxides too weakly against divalent Cu and the metal, by about 0.1 eV for each Cu atom in our test against measurement. So it makes Cu₂O unstable against CuO and Cu, though the real one is stable.", "Without a U, the gap in r²SCAN+rVV10 of a compound with moments on an open d shell can be several times too narrow.", "r²SCAN+rVV10 can choose the wrong magnetic order, or give one to a crystal that really has none."], "structure": {"cell": {"a": 15.058, "b": 4.832, "c": 12.88, "beta": 100.56}, "sites": [["Cu", "8f", 0.2415, 0.168, 0.3526], ["C", "8f", 0.0829, 0.215, 0.9424], ["C", "8f", 0.1089, 0.3916, 0.8686], ["C", "8f", 0.1353, 0.3, 0.0377], ["C", "8f", 0.1485, 0.1958, 0.1456], ["O", "8f", 0.1141, -0.0164, 0.1724], ["O", "8f", 0.2053, 0.3468, 0.2131], ["N", "8f", 0.1731, 0.4319, 0.4174], ["N", "8f", 0.1886, 0.4875, 0.5204], ["H", "8f", 0.0331, 0.0531, 0.9277], ["H", "8f", 0.0876, 0.3969, 0.7843]], "relaxed_in": "r²SCAN+rVV10", "starting_structure": "a measured one from the Crystallography Open Database"}, "values": {"filled_shells": {"Cu 3d": {"electrons_per_atom": 9.3, "centre_eV": -2.11, "lower_mark_eV": -4.5, "upper_mark_eV": -0.6}, "C 2p": {"electrons_per_atom": 2.6, "centre_eV": -4.96, "lower_mark_eV": -10.0, "upper_mark_eV": -0.6}, "O 2p": {"electrons_per_atom": 4.7, "centre_eV": -3.88, "lower_mark_eV": -7.7, "upper_mark_eV": -0.9}, "N 2p": {"electrons_per_atom": 3.4, "centre_eV": -4.6, "lower_mark_eV": -9.2, "upper_mark_eV": -0.6}, "H 1s": {"electrons_per_atom": 0.7, "centre_eV": -6.21, "lower_mark_eV": -9.5, "upper_mark_eV": -4.1}}, "shares_within_0.3_eV_of_the_valence_band_top_percent": {"Cu 3d": 33, "O 2p": 27, "N 2p": 21, "C 2p": 10, "the rest": 10}, "shares_within_0.3_eV_of_the_conduction_band_bottom_percent": {"Cu 3d": 59, "N 2p": 14, "O 2p": 13, "C 2p": 3, "the rest": 11}, "shares_of_the_highest_filled_state_percent": {"Cu 3d": 33, "O 2p": 30, "N 2p": 20, "C 2p": 7, "the rest": 10}, "shares_of_the_lowest_empty_state_percent": {"Cu 3d": 60, "N 2p": 14, "O 2p": 12, "C 2p": 3, "the rest": 11}}, "ground_state": {"method": "r²SCAN+rVV10", "program": "our DFT code", "energy_above_hull_meV_per_atom": 251, "magnetic_order": "antiferromagnetic"}, "run_times": {"this_property": ["Our DFT code, r²SCAN+rVV10 single point with density of states (44 atoms, 108 k-points, 720-point k-mesh for the density of states, spin-polarised): 10 min on 16 vCPUs (AMD EPYC)."]}}